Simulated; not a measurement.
{"formula": "HgNp(PO4)2", "space_group": "C2/m", "property": "electric field gradients and quadrupole couplings", "method": {"name": "r²SCAN+U (U = 1 eV on Np)", "program": "dft", "known_error": "These runs use the DFT code's usual PAW data, as the ground state did."}, "notes": ["The gradients are for atoms at rest. Vzz is the tensor's principal value of largest size. A coupling is the size of eQVzz/h, for the isotope's tabulated quadrupole moment Q (Stone, IAEA, INDC(NDS)-0833, 2021). A site's number counts its element's sites in the structure's order.", "Spin–orbit coupling is left out, which can move the gradients at and beside Hg and Np. In our tests it moved some heavy elements' by next to nothing, and Bi's in Bi₂Se₃ by over half.", "We haven't compared a gradient at Hg with measurement, so the known error doesn't cover it.", "The gradients are those of the magnetic state, whose order, uneven filling of the orbitals or slight distortion can give a site a gradient or an asymmetry that the structure's symmetry forbids. Where it makes a site's atoms differ, the largest is given. An NQR line leaves out the hyperfine field of that order, which would split it.", "The remaining notes are on the crystal's structure and ground state.", "The ground state's moments on neptunium are the spins alone, without the orbital moments that spin–orbit coupling brings. The real moments on neptunium, and their order, may be quite different, or they may vanish.", "r²SCAN+U can choose the wrong magnetic order, or give one to a crystal that really has none."], "caution": "The crystal's structure or ground state is in some doubt; see the notes after the results.", "structure": {"cell": {"a": 8.768, "b": 5.644, "c": 7.724, "beta": 100.39}, "sites": [["Hg", "2a", 0, 0, 0], ["Np", "2c", 0, 0, 0.5], ["P", "4i", 0.327, 0, 0.2678], ["O", "4i", 0.2256, 0, 0.4102], ["O", "4i", 0.2314, 0, 0.0799], ["O", "8j", 0.0698, 0.2771, 0.7098]], "relaxed_in": "r²SCAN+U (U = 1 eV on Np)", "starting_structure": "a calculated one from the Alexandria database"}, "values": {"sites": {"Hg": {"Vzz_1e21_V_per_m2": -58.0, "asymmetry": 0.04, "Vzz_axis": "towards a neighbouring O", "isotope": "201Hg", "quadrupole_coupling_size_MHz": 543, "highest_NQR_line_MHz": 271}, "Np": {"Vzz_1e21_V_per_m2": null}, "P": {"Vzz_1e21_V_per_m2": 0.67, "asymmetry": 0.01}, "O1": {"Vzz_1e21_V_per_m2": 8.81, "asymmetry": 0.18, "isotope": "17O", "quadrupole_coupling_size_MHz": 5.45, "highest_NQR_line_MHz": 1.63}, "O2": {"Vzz_1e21_V_per_m2": 12.7, "asymmetry": 0.62, "isotope": "17O", "quadrupole_coupling_size_MHz": 7.88, "highest_NQR_line_MHz": 2.22}, "O3": {"Vzz_1e21_V_per_m2": 8.53, "asymmetry": 0.3, "isotope": "17O", "quadrupole_coupling_size_MHz": 5.28, "highest_NQR_line_MHz": 1.56}}}, "ground_state": {"method": "r²SCAN+U", "program": "dft", "energy_above_hull_meV_per_atom": 0, "magnetic_order": "ferromagnetic", "kind_of_order_is_decided_in_this_method": false}, "notes_on_the_results": {"notes": ["In 10²¹ V/m², Vzz comes out as −21.1 (asymmetry 0.61) at Np. That isn't given as a value, since the f shell may be partly filled, and this calculation can't be relied on for which of its orbitals are filled.", "The remaining notes are on the crystal's structure and ground state.", "The magnetic order is undecided, since the lowest states are too close to rank with confidence.", "The gap depends on the order: in r²SCAN+U and on the same k-points, another state, with opposed spins and no net moment, has a gap that is 0.23 eV wider.", "The electrons with a U may settle in several states, and this is the lowest that a search found in this cell."]}, "run_times": {"this_property": ["r²SCAN+U single point with electric field gradients (12 atoms, 240 k-points, spin-polarised): 72 s on 4 vCPUs (Intel Xeon)."]}}